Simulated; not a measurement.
{"formula": "HgSe0.738Te0.262", "space_group": "P3_221", "property": "random alloy", "of": {"alloy": "HgSe1-xTex", "x": 0.262}, "method": {"name": "r²SCAN+rVV10 on a special quasirandom cell of 84 atoms, at 0 K and without the entropy of mixing; the gap is HSE06's without spin–orbit coupling, self-consistent on one k-point, plus what a dense mesh adds in the end members, and with degenerate band edges averaged", "program": "The DFT code, and icet 4.0 for the arrangement", "known_error": "In our tests on 150 semiconductors to which it gave 1 to 4 eV, HSE06 missed the measured gap by 0.3 eV on average, and was up to about 1 eV too narrow in ionic ones; in 15 alloys, mostly of tetrahedral semiconductors, its bowing was 0.2 eV off on average."}, "notes": ["The distances are means over each shared site's 2 nearest atoms.", "Coordinates of k are in the reciprocal axes of the conventional cell."], "values": {"band_gap_eV": 1.24, "band_gap_with_spin_orbit_eV": 1.2, "gap_type": "indirect", "valence_top_at": "near k = (0.04, 0, 0.44)", "conduction_bottom_at": "Γ", "least_direct_gap_eV": 1.35, "bowing_at_this_x_eV": 0.36, "end_members_gaps_in_this_structure_eV": {"HgSe": 1.42, "HgTe": 1.0}, "mixing_energy_meV_per_atom": 8.1, "interaction_parameter_eV_per_shared_site": 0.084, "formation_energy_eV_per_atom": -0.219, "density_g_per_cm3": 8.84, "volume_Å3_per_atom": 27.46, "volume_above_vegards_law_percent": 0.6, "mean_nearest_neighbour_distances_Å": {"Hg–Se": 2.54, "Hg–Te": 2.69}}, "structure": {"cell": {"a": 4.378, "c": 9.924}, "sites": [["Hg", "3a", 0.3109, 0, "2/3"], [{"Se": 0.738, "Te": 0.262}, "3b", 0.4831, 0, "1/6"]], "relaxed_in": "r²SCAN+rVV10", "starting_structure": "one between the relaxed HgSe and HgTe, both begun in the structure of HgSe, which is a calculated one from the Materials Project"}, "ground_state": {"method": "r²SCAN+rVV10", "program": "dft", "energy_above_hull_meV_per_atom": 10}, "notes_on_the_results": {"notes": ["The gap with spin–orbit coupling is HSE06's, less the 0.04 eV that the coupling takes from r²SCAN+rVV10's gap in this cell.", "The structure is the supercell's average, in HgSe's symmetry, and the atoms lie up to 0.18 Å from its sites. A learned potential took the relaxation's first steps, and DFT finished it.", "The formation energy is relative to solid Hg, trigonal Se and trigonal Te.", "The HgSe on the hull lies 24 meV per atom below its usual form, which is in space group F-43m (COD 9000047)."]}, "run_times": {"this_property": ["r²SCAN+rVV10 single point, 2 runs (6 atoms): 5 s (50 k-points) and 15 s (75 k-points, spin-polarised) on 4 vCPUs (AMD EPYC).", "r²SCAN+rVV10 relaxation (6 atoms, 75 k-points, 7 steps): 17 s on 4 vCPUs (AMD EPYC).", "r²SCAN+rVV10 relaxation (6 atoms, 243 k-points, 5 steps): 5 s on 16 vCPUs (AMD EPYC).", "r²SCAN+rVV10 single point with band energies, 4 runs (6 atoms, 81 k-points): from 11 s (bands at 9 k-points) to 22 s (bands at 69 k-points) on 4 vCPUs (AMD EPYC), summing to 61 s.", "r²SCAN+rVV10+SOC single point with band energies (6 atoms, 50 k-points, bands at 9 k-points): 17 s on 4 vCPUs (AMD EPYC).", "The learned potential PET-MAD, first guess at the structure, which DFT may not use (6 atoms): 9 s on 4 vCPUs (AMD EPYC).", "r²SCAN+rVV10 single point, 4 runs (6 atoms): from 13 s (75 k-points, spin-polarised) to 21 s (112 k-points) on 4 vCPUs (Intel Xeon), summing to 70 s.", "r²SCAN+rVV10 relaxation, 2 runs (6 atoms): 25 s (75 k-points, 7 steps) and 26 s (144 k-points, 6 steps) on 4 vCPUs (Intel Xeon).", "r²SCAN+rVV10 relaxation, 2 runs: 10 s (6 atoms, 243 k-points, 2 steps) and 5.2 min (84 atoms, 2×2×2 k-mesh, 7 steps) on 16 vCPUs (Intel Xeon).", "r²SCAN+rVV10 single point with band energies, 6 runs (6 atoms): from 8 s (14 k-points, bands at 5 k-points) to 36 s (144 k-points, bands at 113 k-points) on 4 vCPUs (Intel Xeon), summing to 85 s.", "r²SCAN+rVV10 single point with band energies (84 atoms, 1 k-point, bands at 4 k-points): 88 s on 16 vCPUs (Intel Xeon).", "The learned potential PET-MAD, relaxations of the shaken end members, with the choice of their supercell (84 atoms): 38 s on 4 vCPUs (Intel Xeon).", "HSE06 single point with band energies, 4 runs (6 atoms, bands at 5 k-points): from 32 s (14 k-points) to 72 s (144 k-points) on 16 vCPUs (Intel Xeon), summing to 3.9 min.", "icet and the learned potential PET-MAD, search for a special quasirandom structure, and its relaxation to start DFT from (84 atoms): 42 s on 4 vCPUs (AMD EPYC).", "r²SCAN+rVV10+SOC single point with band energies, 2 runs (6 atoms, 14 k-points, bands at 5 k-points): 22 to 23 s each on 4 vCPUs (Intel Xeon).", "r²SCAN+rVV10+SOC single point with band energies (84 atoms, 1 k-point, bands at 2 k-points): 6.0 min on 16 vCPUs (Intel Xeon).", "HSE06 single point with unfolded bands (84 atoms, 1 k-point, bands at 2 k-points): 40 min on 32 vCPUs (Intel Xeon).", "Together these used 26 vCPU-hours.", "Of these, the runs added for a random alloy's supercell (methods run: r²SCAN+rVV10, a learned potential, HSE06, r²SCAN+rVV10+SOC) used 26 vCPU-hours.", "A calculation may also rest on runs that weren't added for it.", "Its runs, timed or not, include those on its pure end members."]}}